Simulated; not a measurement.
{"formula": "TaW", "space_group": "C2/m", "property": "surface energy and work function", "of": {"face": "(0 0 1)", "termination": "half a plane of Ta, with Ta at 1.07 Å and W at 2.09 Å beneath it as cut"}, "method": {"name": "r²SCAN on a slab", "program": "dft", "known_error": "In our r²SCAN tests, work functions were 0.2 eV too low on average and up to 0.7 (37 faces of 16 crystals), and five elements' mean surface energies within 21% of measurement; compounds' are untested."}, "notes": ["The surface stress is rough: in our test on one face of a metal, it went from 0.8 to 1.9 N/m with the mesh and the thickness.", "The cut leaves half of one plane on each side, and a face that ends in a whole plane can have very different values.", "The cut breaks 30.4 Ta–Ta (2.84 to 3.21 Å) and 30.4 Ta–W (2.81 to 3.35 Å) bonds per nm², for the two new faces together.", "The slab is bare and stoichiometric. A learned potential (PET-OMat) chose its cut and starting positions, from which r²SCAN relaxed it. A reconstruction may have been missed, and no other thickness was tried.", "The values leave out spin–orbit coupling."], "structure": {"cell": {"a": 10.225, "b": 3.216, "c": 6.505, "beta": 109.19}, "sites": [["Ta", "2a", 0, 0, 0], ["Ta", "4i", 0.3321, 0, 0.1743], ["W", "2c", 0, 0, 0.5], ["W", "4i", 0.3345, 0, 0.6604]], "relaxed_in": "r²SCAN", "starting_structure": "a calculated one from the Alexandria database", "slab": {"atoms": 36, "thickness_A": 18.4, "surface_cell": {"a": 3.22, "b": 10.22, "gamma": 90.0}}}, "values": {"surface_energy_J_per_m2": 3.38, "work_function_eV": 3.91, "tensile_surface_stress_averaged_over_directions_N_per_m": 3.0, "outer_atoms_move_out_from_slab_middle_A": {"Ta": -0.24}}, "ground_state": {"method": "r²SCAN", "program": "dft", "energy_above_hull_meV_per_atom": 32, "magnetic_order": "none"}, "notes_on_the_results": {"notes": ["Another cut of this face gives 3.28 J/m², as the mean of its two sides.", "The remaining notes are on the crystal's structure and ground state.", "The crystal lies 32 meV per atom above another structure of this formula, one from OQMD in space group Imma."]}, "run_times": {"this_property": ["The learned potential PET-OMat, first guess at the structure, which DFT may not use (6 atoms): 9 s on 4 vCPUs (AMD EPYC).", "The learned potential PET-OMat, screening and relaxations of candidate slabs, 3 runs (at most 112 atoms): from 29 s (1 face) to 2.1 min (14 faces) on 16 vCPUs, summing to 3.1 min.", "r²SCAN relaxation in a fixed cell, 4 runs (cell with vacuum): from 22 s (18 atoms, 72 k-points, 7 steps) to 78 s (30 atoms, 36 k-points, 6 steps) on 16 vCPUs, summing to 3.2 min.", "r²SCAN single point, 8 runs: from 18 s (18 atoms, 153 k-points, cell with vacuum) to 60 s (36 atoms, 102 k-points, cell with vacuum) on 16 vCPUs (AMD EPYC), summing to 4.3 min.", "Together these used 2.8 vCPU-hours.", "These runs were for 4 cuts of its faces together."]}}